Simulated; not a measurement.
{"formula": "YSc3O6", "space_group": "Ia-3", "property": "point defect", "of": {"defect": "interstitial Sc"}, "method": {"name": "HSE06 supercell at one k-point, with the atoms relaxed from where r²SCAN left them after a search in PBEsol, and corrected for its size", "program": "VASP 6.6.1, with our DFT code for the band gap and the permittivities, and pydefect 0.10.1 for the correction", "known_error": "This sort of defect wasn't checked systematically, but donors' levels deeper than 0.1 eV were 0.3 eV from measured ones on average, and anion vacancies' 0.5 eV; those tests had no relaxation in the hybrid."}, "notes": ["Where Sc has a partly filled d or f shell, its levels are less sure, since its starting structures and spins come from semilocal functionals, and a hybrid too can misplace such a shell.", "Each charge's spin was chosen at a k-point that splits degenerate levels, and in PBEsol unless another came close there, so a higher one may be the true one. Only its likeliest places were calculated, so a lower one may have been missed. Only the nearest neighbours are listed, so longer bonds may be left out.", "The remaining notes are on the crystal's structure and ground state.", "The gap in r²SCAN is typically 20 to 30% too narrow, by our tests."], "caution": "Some of these results are doubtful; see the notes after them.", "values": {"host_band_gap_eV": 5.43, "stable_charges": [3, 2, 1, 0], "transition_levels": [{"charges": "+3/+2", "above_valence_band_eV": 4.26, "below_conduction_band_eV": 1.17}, {"charges": "+2/+1", "above_valence_band_eV": 4.57, "below_conduction_band_eV": 0.86}, {"charges": "+1/0", "above_valence_band_eV": 5.31, "below_conduction_band_eV": 0.12}], "capture_of_a_carrier": {"charge_before": 2, "captures": "hole", "zero_phonon_line_eV": 4.26, "relaxation_energy_eV": 0.69, "mean_phonon_energy_meV": 71, "huang_rhys_factor": 9.8, "classical_barrier_to_nonradiative_capture_eV": 4.58, "emission_peak_if_radiative_eV": 3.57, "emission_width_at_300_K_eV": 0.56}}, "structure": {"cell": {"a": 10.032}, "sites": [["Y", "8a", 0, 0, 0], ["Sc", "24d", 0.2804, 0, 0.25], ["O", "48e", 0.1022, 0.1484, 0.6318]], "relaxed_in": "r²SCAN", "starting_structure": "an ordered model of a disordered alloy, made by putting other elements into a structure from the Materials Project or the Crystallography Open Database and relaxing it with the learned potential PET-OMat"}, "ground_state": {"method": "r²SCAN", "program": "our DFT code", "energy_above_hull_meV_per_atom": 33, "magnetic_order": "none"}, "notes_on_the_results": {"notes": ["Charges from +3 to −1 were calculated, in a supercell of 80 atoms whose images lie 10.0 Å apart. There, at one mean-value k-point, away from Γ, VASP relaxed 18 defect structures with PBEsol, and then, with r²SCAN, the best at each charge that the defect held. A relaxation stops, often at its first step in the second functional, once it is predicted to gain under 4 meV more in the first or 8 meV in the second, and that gain is counted. One that runs out of steps may have up to 50 meV left. The size correction (after Kumagai and Oba) uses a static permittivity of 17.1.", "VASP then relaxed the perfect cell and five of the defect's structures in HSE06, on the same lattice. The perfect cell's atoms moved by up to 0.01 Å, which gained 0.01 eV, and the defect's structures were given the same moves beforehand. The valence-band top is the perfect cell's highest level, moved by r²SCAN's step from its k-point to the true top. The gap of 5.43 eV is HSE06's by our DFT code on r²SCAN's structure, plus the 0.02 eV by which relaxing widened it at the cell's k-point.", "With r²SCAN, VASP also ran the states that are stable or nearly so in a larger supercell, of 160 atoms whose images lie 14.2 Å apart, but at a charge of −1, a filled level lies too near an empty one there to be sure that it holds its electrons. So they all keep the first cell's energies, of which that state's is less sure than usual.", "As the Fermi level rises through the gap, the defect's charge goes from +3 to +2, then +1, then 0. (+3/+2) lies 4.26 eV above the valence-band top and 1.17 eV below the conduction-band bottom. (+2/+1) lies 4.57 eV above the valence-band top and 0.86 eV below the conduction-band bottom. (+1/0) lies 5.31 eV above the valence-band top and 0.12 eV below the conduction-band bottom. No negative state was found to be stable in the gap (though the crossing (0/−1) lies only 0.11 eV inside the conduction band).", "Counting from the valence-band top, the study from r²SCAN's energies, in HSE06's gap of 5.41 eV on r²SCAN's structure, has (+3/+2) at 4.07 eV; (+2/+1) at 4.27 eV; (+1/0) at 4.97 eV; (0/−1) at 5.19 eV. Not all of that study's levels are settled.", "At a charge of +3, it has 6 O at 2.06 Å. At a charge of +2, with one unpaired electron and 43% of the atoms' spin on one Sc, it has 6 O at 2.10 Å. At a charge of +1, with two unpaired electrons and 39% of the atoms' spin on one Sc, it has 6 O at 2.13 Å. At a charge of 0, with one unpaired electron and 59% of the atoms' spin on three Sc, it has 6 O at 2.13 Å.", "The defect's own relaxation in HSE06 gained 0.01 eV at +3, 0.01 eV at +2, 0.01 eV at +1, 0.02 eV at 0 and 0.02 eV at −1.", "At a charge of +2 the defect can capture a hole from the valence-band top, which frees 4.26 eV. The atoms then move, by 1.4 amu^½ Å in mass-weighted distance, and give 0.69 eV to phonons, so the emission peaks at 3.57 eV. Of that relaxation, 0.29 eV is the correction for the cell's size, mostly for the ions' polarisation beyond it. The motion and its forces are only those within the cell. By the forces that set off that motion, the phonons' mean energy is 71 meV, and so the Huang–Rhys factor is 9.8. That makes the band 0.52 eV wide at half its height in the cold, and 0.56 eV at 300 K. The two states' parabolas cross 4.6 eV up, which is the classical barrier to capture without light. Any error in HSE06's gap passes into these energies. Stiff modes rule the phonons' mean energy, so the Huang–Rhys factor is a lower bound. In our one test, HSE06 put the emission of C in GaN 0.6 eV too low.", "HSE06 often makes so wide a gap too narrow, by a few tenths of an eV or, in the widest, by over 2 eV, so levels may lie further from one edge or both than is given, and one just inside the true gap may be missed."]}, "run_times": {"this_property": ["Our DFT code, r²SCAN single point (40 atoms, 3×3×3 k-mesh): 6 s on 16 vCPUs (AMD EPYC).", "Our DFT code, HSE06 single point with band energies (40 atoms, 3×3×3 k-mesh, bands at 4 k-points): 2.9 min on 16 vCPUs (AMD EPYC).", "Our DFT code, r²SCAN single point with band energies (40 atoms, 32 k-points, bands at 4 k-points): 40 s on 4 vCPUs (Intel Xeon Platinum 8259CL).", "Our DFT code, r²SCAN DFPT Γ-point phonons, permittivity and Born charges with their ground state (40 atoms, 3×3×3 k-mesh, further k-points of its own for the field's response): 1.7 min on 16 vCPUs (AMD EPYC).", "pydefect, finite-size charge corrections, 31 runs: 2 to 4 s each on 4 vCPUs, summing to 82 s.", "Its runs, timed or not, include those on the perfect crystal, and the semilocal search for the defect's structures."]}}